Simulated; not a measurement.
{"formula": "Sc3AsTe3", "space_group": "P6_3/m", "property": "surface energy and work function", "of": {"face": "(1 1 -2 0)", "termination": "half a plane of As, with Sc at 0.89 Å beneath it as cut"}, "method": {"name": "r²SCAN+rVV10 on a slab", "program": "dft", "known_error": "In our r²SCAN tests, work functions were 0.2 eV too low on average and up to 0.7 (37 faces of 16 crystals), and five elements' mean surface energies within 21% of measurement; compounds' are untested."}, "notes": ["The surface stress is rough: in our test on one face of a metal, it went from 0.8 to 1.9 N/m with the mesh and the thickness.", "The cut leaves half of one plane on each side, and a face that ends in a whole plane can have very different values.", "The cut breaks 5.3 Sc–As (2.80 Å), 5.3 Sc–Sc (3.46 Å) and 5.3 Sc–Te (2.94 Å) bonds per nm², for the two new faces together.", "The slab is bare and stoichiometric. A learned potential (PET-OMat) chose its cut and starting positions, from which r²SCAN+rVV10 relaxed it. A reconstruction may have been missed, and no other thickness was tried.", "The values leave out spin–orbit coupling."], "caution": "The crystal's structure or ground state is in some doubt; see the notes after the results.", "values": {"surface_energy_J_per_m2": 0.69, "work_function_eV": 4.89, "tensile_surface_stress_averaged_over_directions_N_per_m": 0.7, "outer_atoms_move_out_from_slab_middle_A": {"As": -0.09}}, "structure": {"cell": {"a": 11.156, "c": 3.929}, "sites": [["Sc", "6h", 0.4946, 0.1482, 0.25], ["As", "2c", "1/3", "2/3", 0.25], ["Te", "6h", 0.3532, 0.311, 0.25]], "relaxed_in": "r²SCAN+rVV10", "starting_structure": "a calculated one from the Open Quantum Materials Database", "slab": {"atoms": 28, "thickness_A": 11.2, "surface_cell": {"a": 3.93, "b": 19.32, "gamma": 90.0}}}, "ground_state": {"method": "r²SCAN+rVV10", "program": "dft", "energy_above_hull_meV_per_atom": 80, "magnetic_order": "none"}, "notes_on_the_results": {"notes": ["The remaining notes are on the crystal's structure and ground state.", "The ground state's bands, in r²SCAN+rVV10, touch or overlap only slightly, and that functional can close a real gap."]}, "run_times": {"this_property": ["The learned potential PET-OMat, first guess at the structure, which DFT may not use (14 atoms): 13 s on 4 vCPUs (AMD EPYC).", "The learned potential PET-OMat, screening and relaxations of candidate slabs, 3 runs (at most 112 atoms): from 65 s (1 face) to 7.2 min (12 faces) on 16 vCPUs, summing to 9.6 min.", "r²SCAN+rVV10 relaxation in a fixed cell, 3 runs (cell with vacuum, 5 steps): from 67 s (28 atoms, 40 k-points) to 8.1 min (70 atoms, 12 k-points) on 16 vCPUs (Intel Xeon), summing to 11 min.", "r²SCAN+rVV10 single point, 6 runs: from 41 s (14 atoms, 504 k-points) to 4.4 min (70 atoms, 20 k-points, cell with vacuum) on 16 vCPUs (Intel Xeon), summing to 10 min.", "r²SCAN+rVV10 single point with band energies (70 atoms, 20 k-points, bands at 14 k-points, cell with vacuum): 5.9 min on 16 vCPUs (Intel Xeon).", "Together these used 9.8 vCPU-hours.", "These runs were for 3 cuts of its faces together."]}}